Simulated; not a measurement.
{"formula": "EuPb", "space_group": "P4/mmm", "property": "Mössbauer parameters", "of": {"nucleus": "151Eu"}, "method": {"name": "r²SCAN", "program": "dft", "known_error": "In our tests its isomer shifts missed 26 measured ones by 1.3 mm/s on average, of a range of 14."}, "notes": ["The parameters are for atoms at rest. Velocities are for the γ ray of 21.54 keV. The coupling is eQVzz, for the ground level's tabulated quadrupole moment Q of +903 mb (Stone, IAEA, INDC(NDS)-0833, 2021).", "The isomer shift is against EuF₃, from the density at the nucleus by a straight line that is fitted to the measured shifts of 26 sites. It spreads the shifts of Eu(II) about half as widely again as they are measured. For Eu(III) it has held only in oxides and a fluoride. Beside Cl and Br, r²SCAN left that ion partly divalent, and its shift 4 mm/s too low. We haven't compared this nucleus's calculated couplings with measured ones.", "Spin–orbit coupling is left out, which can move the gradients at and beside Eu and Pb. In our tests it moved some heavy elements' by next to nothing, and Bi's in Bi₂Se₃ by over half.", "The gradients are those of the magnetic state, whose order, uneven filling of the orbitals or slight distortion can give a site a gradient or an asymmetry that the structure's symmetry forbids.", "In a metal, Eu that is really trivalent or of intermediate valence can come out too nearly divalent, with a shift that is several mm/s too low.", "The remaining notes are on the crystal's structure and ground state.", "r²SCAN puts Eu's filled 4f levels too high, which narrows the gap of a compound of divalent Eu or closes it, and its volume can be 5% too small.", "r²SCAN can choose the wrong magnetic order in a metal."], "values": {"sites": {"Eu": {"isomer_shift_mm_per_s": -9.2, "quadrupole_coupling_mm_per_s": -8.1, "Vzz_1e21_V_per_m2": -6.45, "asymmetry": 0, "Vzz_axis": "along c"}}}, "structure": {"cell": {"a": 3.668, "c": 4.643}, "sites": [["Eu", "1a", 0, 0, 0], ["Pb", "1d", 0.5, 0.5, 0.5]], "relaxed_in": "r²SCAN", "starting_structure": "a measured one from the Crystallography Open Database"}, "ground_state": {"method": "r²SCAN", "program": "dft", "energy_above_hull_meV_per_atom": 0, "magnetic_order": "antiferromagnetic"}, "notes_on_the_results": {"notes": ["No hyperfine field is given, since in our tests at Eu and Gd its contact part was 3 to 8 times the whole measured field.", "The remaining notes are on the crystal's structure and ground state.", "Spin–orbit coupling takes the ground state's density of states at the Fermi level from 0.42 to 0.52 per eV per atom."]}, "run_times": {"this_property": ["r²SCAN single point with electric field gradients, 2 runs (4 atoms, spin-polarised): 21 s (3,072 k-points) and 28 s (8,100 k-points) on 16 vCPUs (AMD EPYC)."]}}